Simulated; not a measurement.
{"formula": "C6H4HgN4S2", "space_group": "C2/c", "property": "relaxed structure and formation energy", "method": {"name": "r²SCAN+rVV10", "program": "dft", "known_error": "On molecular and organic crystals with hydrogen in our tests, none with a Hubbard U, it put 14 formation energies 0.1 eV per atom below their measured enthalpies, and made volumes 5% too small, on average. Its competing phases and elements may have used one too. Put on one zero, their energies agreed within 0.13 meV per atom in nine of ten, but about one magnetic run in fifty ended in another state."}, "notes": ["The values with spin–orbit coupling rest on a further run, with no atom moved. All the others leave it out.", "The hull is built from a list of measured and predicted phases of these elements, in the same method. Most of those were relaxed by a learned potential and then loosely by DFT, which in a few left the potential's cell as it was.", "The formation energy leaves out zero-point energy, which matters with so much hydrogen.", "An organic compound can lie far above the hull and still keep, since its bonds change only over high barriers.", "The groups are judged by their atoms' distances, and leave out bonds to metals.", "A label such as C1 counts that element's sites, in the structure's order.", "Our list of phases has no other structure of this formula, so none was compared.", "The gap in r²SCAN+rVV10 is typically 20 to 30% too narrow, by our tests."], "structure": {"cell": {"a": 11.881, "b": 7.935, "c": 10.91, "beta": 118.9}, "sites": [["Hg", "4e", 0, 0.1043, 0.25], ["C", "8f", 0.0575, 0.4922, 0.8694], ["C", "8f", 0.0588, 0.317, 0.8691], ["C", "8f", 0.1588, 0.0435, 0.6078], ["N", "4e", 0, 0.4215, 0.25], ["N", "4e", 0, 0.7701, 0.25], ["N", "8f", 0.1266, 0.1354, 0.5125], ["H", "8f", 0.1039, 0.4358, 0.4658], ["H", "8f", 0.1073, 0.2469, 0.9663], ["S", "8f", 0.2101, 0.0844, 0.2429]], "relaxed_in": "r²SCAN+rVV10", "before_relaxation": {"source": "a measured one from the Crystallography Open Database", "space_group": "C2/c", "cell": {"a": 11.812, "b": 8.195, "c": 10.973, "beta": 117.97}, "sites": [["Hg", "4e", 0, 0.1081, 0.25], ["C", "8f", 0.0576, 0.4948, 0.8673], ["C", "8f", 0.0587, 0.3268, 0.8679], ["C", "8f", 0.1563, 0.0456, 0.6129], ["N", "4e", 0, 0.4179, 0.25], ["N", "4e", 0, 0.7581, 0.25], ["N", "8f", 0.1281, 0.1355, 0.5215], ["H", "8f", 0.0989, 0.4488, 0.4528], ["H", "8f", 0.1017, 0.2702, 0.9532], ["S", "8f", 0.2033, 0.0854, 0.2445]]}}, "values": {"formation_energy_eV_per_atom": 0.139, "energy_above_hull_meV_per_atom": 305, "cohesive_energy_eV_per_atom": 4.67, "band_gap_eV": 2.52, "gap_is_direct": true, "least_direct_gap_eV": 2.52, "density_g_per_cm3": 2.93, "volume_Å3_per_atom": 13.24, "magnetic_order": "none", "formation_energy_with_spin_orbit_eV_per_atom": 0.14, "band_gap_with_spin_orbit_eV": 2.49, "least_direct_gap_with_spin_orbit_eV": 2.49, "covalent_groups_of_non_metals_per_formula_unit": {"C4H4N2": 1, "CNS": 2}, "dimensions_of_bonding": 2, "is_polar": false, "nearest_neighbours_Å": {"C–H": 1.08, "C–N": 1.17, "C–S": 1.64, "Hg–N": 2.52}, "neighbours": {"Hg": "4 N (3 at 2.52 and 1 at 2.65 Å) and 2 S at 2.54 Å", "C1 and C2": "1 H at 1.08 to 1.09 Å, 1 N at 1.33 Å and 1 C at 1.39 Å (N–C–C 121°)", "C3": "1 N at 1.17 Å and 1 S at 1.64 Å (N–C–S 178°)", "N1 and N2": "2 C at 1.33 Å (118° apart) and 1 Hg at 2.52 to 2.65 Å", "N3": "1 C at 1.17 Å and 1 Hg at 2.52 Å (C–N–Hg 135°)", "H1 and H2": "1 C at 1.08 to 1.09 Å", "S": "1 C at 1.64 Å and 1 Hg at 2.54 Å (C–S–Hg 97°)"}, "lowest_mixture_of_other_formulas": [{"formula": "C3H6N6", "space_group": "P2_1/c", "share_of_atoms": 0.353, "formation_energy_eV_per_atom": -0.23}, {"formula": "C", "share_of_atoms": 0.282}, {"formula": "(NH4)2S5", "space_group": "P2_1/c", "share_of_atoms": 0.176, "formation_energy_eV_per_atom": -0.3, "structure_is_from": "the Materials Project"}, {"formula": "HgS", "space_group": "P3_221", "share_of_atoms": 0.118, "formation_energy_eV_per_atom": -0.242, "structure_is_from": "the Materials Project"}, {"formula": "N2", "space_group": "P4_2/mnm", "share_of_atoms": 0.071, "formation_energy_eV_per_atom": -0.047, "structure_is_from": "the Materials Project"}], "energy_above_that_mixture_meV_per_atom": 305}, "measured": ["Measured at 100 K: a = 11.812 Å, b = 8.195 Å, c = 10.973 Å and β = 117.97° (Mahmoudi and Morsali, CrystEngComm, 2009; COD 7201024). The relaxed volume is 4.0% smaller. In the measured cell, the relaxed fractional coordinates put every atom but H within 0.10 Å of its measured place, and every H within 0.23 Å. A measured place of H is often rough, above all where it was found with X-rays, which hardly see H and put it too near the atom that it is bonded to. One Hg atom's 2 nearest S in the measured crystal lie at a mean of 2.44 Å, and in the relaxed one the same atoms lie at a mean of 2.54 Å. Either the calculation or the measurement may be at fault, since published coordinates are often much less sure than the cell.", "Measured: volume 13.80 Å³/atom (100 K, diffraction)."], "notes_on_the_results": {"notes": ["DFT reaches this structure both by itself and after a learned potential has taken the relaxation's first steps. No distortion of lower symmetry was looked for, except any that an order of spins or orbitals brings, so the crystal may be unstable against one.", "The strongest bonds, judged by their lengths, form layers, and the shortest contact between those is H–S at 2.87 Å. Between atoms other than H it is C–C at 3.28 Å.", "The formation energy is relative to solid Hg, graphite, N₂ molecules, H₂ molecules and orthorhombic S₈.", "The relaxed crystal is itself among the listed phases, and the Materials Project or the COD lists a sample in its space group.", "No moments survive from a start with parallel spins.", "The band gap is direct, at a point near k = (0.47, 0, −0.23). Here k is in the reciprocal axes of the conventional cell."]}, "run_times": {"relaxation_and_ground_state": ["The learned potential PET-MAD, first guess at the structure, which DFT may not use (34 atoms): 19 s on 4 vCPUs (AMD EPYC).", "r²SCAN+rVV10 single point, 2 runs (34 atoms, spin-polarised): 13 s (24 k-points) and 13 s (30 k-points) on 16 vCPUs (AMD EPYC).", "r²SCAN+rVV10 single point (34 atoms, 15 k-points): 15 s on 4 vCPUs (AMD EPYC).", "r²SCAN+rVV10 relaxation, 4 runs (34 atoms): from 12 s (15 k-points, 7 steps) to 28 s (24 k-points, 11 steps) on 16 vCPUs (AMD EPYC), summing to 70 s.", "r²SCAN+rVV10 single point with band energies, 3 runs (34 atoms, 30 k-points): from 9 s (bands at 32 k-points) to 13 s (bands at 74 k-points) on 16 vCPUs (AMD EPYC), summing to 31 s.", "r²SCAN+rVV10+SOC single point with band energies (34 atoms, 15 k-points, bands at 13 k-points): 13 s on 16 vCPUs (AMD EPYC).", "Together these used 40 vCPU-minutes."]}}